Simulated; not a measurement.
{"series": "on several surfaces: first SiMe₃(NMe₂) binds at X–H and loses NMe₂ as HNMe₂; and in this step NH₃ displaces the grafted silyl group, which leaves with NH₂", "what_changes": "the surface", "about": "These values are gathered from the members' own records, and the series may have further members that aren't given here. A pair of members is compared in the methods that have both. The methods disagree on it if two put it in opposite orders, each by more than any stated margin, and it's otherwise too close to tell if one is within that margin. Signs are counted likewise. A percentage is null where the mean size is within the margin. Agreement between methods doesn't show that they're right.", "quantities": [{"quantity": "the barrier from the lowest earlier minimum on the surface to the saddle, in eV", "methods_and_checks": [{"for": ["hydroxylated α-Al₂O₃(0001), with 15.3 bridging OH per nm²"], "about": "Plane-wave PAW DFT on slabs in the DFT code, with no zero-point terms. A learned potential proposed the structures, r²SCAN+rVV10 converged them, and any other method is a single point on those. This sort of step hasn't been checked against measurements. Where 17 of our saddles' energies from the gas were set against experiments, mostly for small molecules on silicon and metals, r²SCAN+rVV10 was off by 0.38 eV on average (70% of their mean size), and too low in 16. On the same structures the error was 0.30 eV (55%) in rev-vdW-DF2, 0.28 eV (51%) in RPBE. RPBE has no dispersion term, so can put a state that dispersion binds, as it does a large adsorbed molecule, far too high. The methods' agreement is therefore also counted without it."}, {"for": ["α-cristobalite SiO₂(101) with 4.9 single silanols per nm²"], "about": "Plane-wave PAW DFT on slabs in the DFT code, with no zero-point terms. A learned potential proposed the structures, r²SCAN+rVV10 converged them, and any other method is a single point on those. This sort of step hasn't been checked against measurements. Where 17 of our saddles' energies from the gas were set against experiments, mostly for small molecules on silicon and metals, r²SCAN+rVV10 was off by 0.38 eV on average (70% of their mean size), and too low in 16. On the same structures the error was 0.30 eV (55%) in rev-vdW-DF2, 0.28 eV (51%) in RPBE. RPBE has no dispersion term, so can put a state that dispersion binds, as it does a large adsorbed molecule, far too high. The methods' agreement is therefore also counted without it. A value “on a cluster” is a hybrid's on the slab, corrected to the named method on a cluster that is cut from it, and so isn't independent of that hybrid's."}], "members": [{"member": "hydroxylated α-Al₂O₃(0001), with 15.3 bridging OH per nm²", "r²SCAN+rVV10": 2.23, "HSE06-D3(BJ)": 2.26, "rev-vdW-DF2": 2.08, "RPBE": 2.15, "ωB97M-V": 2.36}, {"member": "α-cristobalite SiO₂(101) with 4.9 single silanols per nm²", "note": "Its own record lists a doubt.", "r²SCAN+rVV10": 1.53, "CCSD(T) on a cluster": 1.58, "HSE06-D3(BJ)": 1.61, "rev-vdW-DF2": 1.5, "RPBE": 1.67, "ωB97M-V": 1.51}], "agreement": {"margin": 0.03, "all methods but RPBE and CCSD(T) on a cluster": {"on_each_member's_sign": {"agree": 2, "disagree": 0}, "on_each_pair's_order": {"agree": 1, "disagree": 0}}, "all methods": {"on_each_member's_sign": {"agree": 2, "disagree": 0}, "on_each_pair's_order": {"agree": 1, "disagree": 0}}, "HSE06-D3(BJ) against r²SCAN+rVV10": {"on_each_member's_sign": {"agree": 2, "disagree": 0}, "on_each_pair's_order": {"agree": 1, "disagree": 0}, "mean_difference": 0.055, "mean_absolute_difference_as_percent_of_the_mean_size": 2.9, "mean_absolute_difference_in_changes_between_members_as_percent_of_their_mean_size": 7.1}, "rev-vdW-DF2 against r²SCAN+rVV10": {"on_each_member's_sign": {"agree": 2, "disagree": 0}, "on_each_pair's_order": {"agree": 1, "disagree": 0}, "mean_difference": -0.09, "mean_absolute_difference_as_percent_of_the_mean_size": 4.8, "mean_absolute_difference_in_changes_between_members_as_percent_of_their_mean_size": 17.1}, "ωB97M-V against r²SCAN+rVV10": {"on_each_member's_sign": {"agree": 2, "disagree": 0}, "on_each_pair's_order": {"agree": 1, "disagree": 0}, "mean_difference": 0.055, "mean_absolute_difference_as_percent_of_the_mean_size": 4.0, "mean_absolute_difference_in_changes_between_members_as_percent_of_their_mean_size": 21.4}, "RPBE against r²SCAN+rVV10": {"on_each_member's_sign": {"agree": 2, "disagree": 0}, "on_each_pair's_order": {"agree": 1, "disagree": 0}, "mean_difference": 0.03, "mean_absolute_difference_as_percent_of_the_mean_size": 5.9, "mean_absolute_difference_in_changes_between_members_as_percent_of_their_mean_size": 31.4}}}, {"quantity": "the largest rise on the whole way from the reactants to the products, any desorption included, in eV", "methods_and_checks": [{"for": ["hydroxylated α-Al₂O₃(0001), with 15.3 bridging OH per nm²"], "about": "Plane-wave PAW DFT on slabs in the DFT code, with no zero-point terms. A learned potential proposed the structures, r²SCAN+rVV10 converged them, and any other method is a single point on those. This sort of step hasn't been checked against measurements. Where 17 of our saddles' energies from the gas were set against experiments, mostly for small molecules on silicon and metals, r²SCAN+rVV10 was off by 0.38 eV on average (70% of their mean size), and too low in 16. On the same structures the error was 0.30 eV (55%) in rev-vdW-DF2, 0.28 eV (51%) in RPBE. RPBE has no dispersion term, so can put a state that dispersion binds, as it does a large adsorbed molecule, far too high. The methods' agreement is therefore also counted without it."}, {"for": ["α-cristobalite SiO₂(101) with 4.9 single silanols per nm²"], "about": "Plane-wave PAW DFT on slabs in the DFT code, with no zero-point terms. A learned potential proposed the structures, r²SCAN+rVV10 converged them, and any other method is a single point on those. This sort of step hasn't been checked against measurements. Where 17 of our saddles' energies from the gas were set against experiments, mostly for small molecules on silicon and metals, r²SCAN+rVV10 was off by 0.38 eV on average (70% of their mean size), and too low in 16. On the same structures the error was 0.30 eV (55%) in rev-vdW-DF2, 0.28 eV (51%) in RPBE. RPBE has no dispersion term, so can put a state that dispersion binds, as it does a large adsorbed molecule, far too high. The methods' agreement is therefore also counted without it. A value “on a cluster” is a hybrid's on the slab, corrected to the named method on a cluster that is cut from it, and so isn't independent of that hybrid's."}], "members": [{"member": "hydroxylated α-Al₂O₃(0001), with 15.3 bridging OH per nm²", "r²SCAN+rVV10": 2.23, "HSE06-D3(BJ)": 2.26, "rev-vdW-DF2": 2.08, "RPBE": 2.15, "ωB97M-V": 2.36}, {"member": "α-cristobalite SiO₂(101) with 4.9 single silanols per nm²", "note": "Its own record lists a doubt.", "r²SCAN+rVV10": 1.89, "CCSD(T) on a cluster": 1.87, "HSE06-D3(BJ)": 1.92, "rev-vdW-DF2": 1.82, "RPBE": 1.67, "ωB97M-V": 1.85}], "agreement": {"margin": 0.03, "all methods but RPBE and CCSD(T) on a cluster": {"on_each_member's_sign": {"agree": 2, "disagree": 0}, "on_each_pair's_order": {"agree": 1, "disagree": 0}}, "all methods": {"on_each_member's_sign": {"agree": 2, "disagree": 0}, "on_each_pair's_order": {"agree": 1, "disagree": 0}}, "HSE06-D3(BJ) against r²SCAN+rVV10": {"on_each_member's_sign": {"agree": 2, "disagree": 0}, "on_each_pair's_order": {"agree": 1, "disagree": 0}, "mean_difference": 0.03, "mean_absolute_difference_as_percent_of_the_mean_size": 1.5, "mean_absolute_difference_in_changes_between_members_as_percent_of_their_mean_size": 0.0}, "rev-vdW-DF2 against r²SCAN+rVV10": {"on_each_member's_sign": {"agree": 2, "disagree": 0}, "on_each_pair's_order": {"agree": 1, "disagree": 0}, "mean_difference": -0.11, "mean_absolute_difference_as_percent_of_the_mean_size": 5.3, "mean_absolute_difference_in_changes_between_members_as_percent_of_their_mean_size": 23.5}, "ωB97M-V against r²SCAN+rVV10": {"on_each_member's_sign": {"agree": 2, "disagree": 0}, "on_each_pair's_order": {"agree": 1, "disagree": 0}, "mean_difference": 0.045, "mean_absolute_difference_as_percent_of_the_mean_size": 4.1, "mean_absolute_difference_in_changes_between_members_as_percent_of_their_mean_size": 50.0}, "RPBE against r²SCAN+rVV10": {"on_each_member's_sign": {"agree": 2, "disagree": 0}, "on_each_pair's_order": {"agree": 1, "disagree": 0}, "mean_difference": -0.15, "mean_absolute_difference_as_percent_of_the_mean_size": 7.3, "mean_absolute_difference_in_changes_between_members_as_percent_of_their_mean_size": 41.2}}}, {"quantity": "the saddle's energy from the gas, in eV", "methods_and_checks": [{"for": ["hydroxylated α-Al₂O₃(0001), with 15.3 bridging OH per nm²"], "about": "Plane-wave PAW DFT on slabs in the DFT code, with no zero-point terms. A learned potential proposed the structures, r²SCAN+rVV10 converged them, and any other method is a single point on those. This sort of step hasn't been checked against measurements. Where 17 of our saddles' energies from the gas were set against experiments, mostly for small molecules on silicon and metals, r²SCAN+rVV10 was off by 0.38 eV on average (70% of their mean size), and too low in 16. On the same structures the error was 0.30 eV (55%) in rev-vdW-DF2, 0.28 eV (51%) in RPBE. RPBE has no dispersion term, so can put a state that dispersion binds, as it does a large adsorbed molecule, far too high. The methods' agreement is therefore also counted without it."}, {"for": ["α-cristobalite SiO₂(101) with 4.9 single silanols per nm²"], "about": "Plane-wave PAW DFT on slabs in the DFT code, with no zero-point terms. A learned potential proposed the structures, r²SCAN+rVV10 converged them, and any other method is a single point on those. This sort of step hasn't been checked against measurements. Where 17 of our saddles' energies from the gas were set against experiments, mostly for small molecules on silicon and metals, r²SCAN+rVV10 was off by 0.38 eV on average (70% of their mean size), and too low in 16. On the same structures the error was 0.30 eV (55%) in rev-vdW-DF2, 0.28 eV (51%) in RPBE. RPBE has no dispersion term, so can put a state that dispersion binds, as it does a large adsorbed molecule, far too high. The methods' agreement is therefore also counted without it. A value “on a cluster” is a hybrid's on the slab, corrected to the named method on a cluster that is cut from it, and so isn't independent of that hybrid's."}], "members": [{"member": "hydroxylated α-Al₂O₃(0001), with 15.3 bridging OH per nm²", "r²SCAN+rVV10": 1.73, "HSE06-D3(BJ)": 1.77, "rev-vdW-DF2": 1.61, "RPBE": 2.08, "ωB97M-V": 1.88}, {"member": "α-cristobalite SiO₂(101) with 4.9 single silanols per nm²", "note": "Its own record lists a doubt.", "r²SCAN+rVV10": 0.81, "CCSD(T) on a cluster": 0.92, "HSE06-D3(BJ)": 0.91, "rev-vdW-DF2": 0.82, "RPBE": 1.33, "ωB97M-V": 0.85}], "agreement": {"margin": 0.03, "all methods but RPBE and CCSD(T) on a cluster": {"on_each_member's_sign": {"agree": 2, "disagree": 0}, "on_each_pair's_order": {"agree": 1, "disagree": 0}}, "all methods": {"on_each_member's_sign": {"agree": 2, "disagree": 0}, "on_each_pair's_order": {"agree": 1, "disagree": 0}}, "HSE06-D3(BJ) against r²SCAN+rVV10": {"on_each_member's_sign": {"agree": 2, "disagree": 0}, "on_each_pair's_order": {"agree": 1, "disagree": 0}, "mean_difference": 0.07, "mean_absolute_difference_as_percent_of_the_mean_size": 5.5, "mean_absolute_difference_in_changes_between_members_as_percent_of_their_mean_size": 6.5}, "rev-vdW-DF2 against r²SCAN+rVV10": {"on_each_member's_sign": {"agree": 2, "disagree": 0}, "on_each_pair's_order": {"agree": 1, "disagree": 0}, "mean_difference": -0.055, "mean_absolute_difference_as_percent_of_the_mean_size": 5.1, "mean_absolute_difference_in_changes_between_members_as_percent_of_their_mean_size": 14.1}, "ωB97M-V against r²SCAN+rVV10": {"on_each_member's_sign": {"agree": 2, "disagree": 0}, "on_each_pair's_order": {"agree": 1, "disagree": 0}, "mean_difference": 0.095, "mean_absolute_difference_as_percent_of_the_mean_size": 7.5, "mean_absolute_difference_in_changes_between_members_as_percent_of_their_mean_size": 12.0}, "RPBE against r²SCAN+rVV10": {"on_each_member's_sign": {"agree": 2, "disagree": 0}, "on_each_pair's_order": {"agree": 1, "disagree": 0}, "mean_difference": 0.435, "mean_absolute_difference_as_percent_of_the_mean_size": 34.3, "mean_absolute_difference_in_changes_between_members_as_percent_of_their_mean_size": 18.5}}}, {"quantity": "the adsorption energy, in eV", "methods_and_checks": [{"for": ["hydroxylated α-Al₂O₃(0001), with 15.3 bridging OH per nm²"], "about": "Plane-wave PAW DFT on slabs in the DFT code, with no zero-point terms. A learned potential proposed the structures, r²SCAN+rVV10 converged them, and any other method is a single point on those. This sort of step hasn't been checked against measurements. Where 17 of our saddles' energies from the gas were set against experiments, mostly for small molecules on silicon and metals, r²SCAN+rVV10 was off by 0.38 eV on average (70% of their mean size), and too low in 16. On the same structures the error was 0.30 eV (55%) in rev-vdW-DF2, 0.28 eV (51%) in RPBE. RPBE has no dispersion term, so can put a state that dispersion binds, as it does a large adsorbed molecule, far too high. The methods' agreement is therefore also counted without it."}, {"for": ["α-cristobalite SiO₂(101) with 4.9 single silanols per nm²"], "about": "Plane-wave PAW DFT on slabs in the DFT code, with no zero-point terms. A learned potential proposed the structures, r²SCAN+rVV10 converged them, and any other method is a single point on those. This sort of step hasn't been checked against measurements. Where 17 of our saddles' energies from the gas were set against experiments, mostly for small molecules on silicon and metals, r²SCAN+rVV10 was off by 0.38 eV on average (70% of their mean size), and too low in 16. On the same structures the error was 0.30 eV (55%) in rev-vdW-DF2, 0.28 eV (51%) in RPBE. RPBE has no dispersion term, so can put a state that dispersion binds, as it does a large adsorbed molecule, far too high. The methods' agreement is therefore also counted without it. A value “on a cluster” is a hybrid's on the slab, corrected to the named method on a cluster that is cut from it, and so isn't independent of that hybrid's."}], "members": [{"member": "hydroxylated α-Al₂O₃(0001), with 15.3 bridging OH per nm²", "r²SCAN+rVV10": -0.5, "HSE06-D3(BJ)": -0.49, "rev-vdW-DF2": -0.47, "RPBE": -0.07, "ωB97M-V": -0.48}, {"member": "α-cristobalite SiO₂(101) with 4.9 single silanols per nm²", "note": "Its own record lists a doubt.", "r²SCAN+rVV10": -0.72, "CCSD(T) on a cluster": -0.65, "HSE06-D3(BJ)": -0.7, "rev-vdW-DF2": -0.69, "RPBE": -0.33, "ωB97M-V": -0.65}], "agreement": {"margin": 0.03, "all methods but RPBE and CCSD(T) on a cluster": {"on_each_member's_sign": {"agree": 2, "disagree": 0}, "on_each_pair's_order": {"agree": 1, "disagree": 0}}, "all methods": {"on_each_member's_sign": {"agree": 2, "disagree": 0}, "on_each_pair's_order": {"agree": 1, "disagree": 0}}, "HSE06-D3(BJ) against r²SCAN+rVV10": {"on_each_member's_sign": {"agree": 2, "disagree": 0}, "on_each_pair's_order": {"agree": 1, "disagree": 0}, "mean_difference": 0.015, "mean_absolute_difference_as_percent_of_the_mean_size": 2.5, "mean_absolute_difference_in_changes_between_members_as_percent_of_their_mean_size": 4.5}, "rev-vdW-DF2 against r²SCAN+rVV10": {"on_each_member's_sign": {"agree": 2, "disagree": 0}, "on_each_pair's_order": {"agree": 1, "disagree": 0}, "mean_difference": 0.03, "mean_absolute_difference_as_percent_of_the_mean_size": 4.9, "mean_absolute_difference_in_changes_between_members_as_percent_of_their_mean_size": 0.0}, "ωB97M-V against r²SCAN+rVV10": {"on_each_member's_sign": {"agree": 2, "disagree": 0}, "on_each_pair's_order": {"agree": 1, "disagree": 0}, "mean_difference": 0.045, "mean_absolute_difference_as_percent_of_the_mean_size": 7.4, "mean_absolute_difference_in_changes_between_members_as_percent_of_their_mean_size": 22.7}, "RPBE against r²SCAN+rVV10": {"on_each_member's_sign": {"agree": 2, "disagree": 0}, "on_each_pair's_order": {"agree": 1, "disagree": 0}, "mean_difference": 0.41, "mean_absolute_difference_as_percent_of_the_mean_size": 67.2, "mean_absolute_difference_in_changes_between_members_as_percent_of_their_mean_size": 18.2}}}, {"quantity": "the reaction energy, in eV", "methods_and_checks": [{"for": ["hydroxylated α-Al₂O₃(0001), with 15.3 bridging OH per nm²"], "about": "Plane-wave PAW DFT on slabs in the DFT code, with no zero-point terms. A learned potential proposed the structures, r²SCAN+rVV10 converged them, and any other method is a single point on those. This sort of step hasn't been checked against measurements. Where 17 of our saddles' energies from the gas were set against experiments, mostly for small molecules on silicon and metals, r²SCAN+rVV10 was off by 0.38 eV on average (70% of their mean size), and too low in 16. On the same structures the error was 0.30 eV (55%) in rev-vdW-DF2, 0.28 eV (51%) in RPBE. RPBE has no dispersion term, so can put a state that dispersion binds, as it does a large adsorbed molecule, far too high. The methods' agreement is therefore also counted without it."}, {"for": ["α-cristobalite SiO₂(101) with 4.9 single silanols per nm²"], "about": "Plane-wave PAW DFT on slabs in the DFT code, with no zero-point terms. A learned potential proposed the structures, r²SCAN+rVV10 converged them, and any other method is a single point on those. This sort of step hasn't been checked against measurements. Where 17 of our saddles' energies from the gas were set against experiments, mostly for small molecules on silicon and metals, r²SCAN+rVV10 was off by 0.38 eV on average (70% of their mean size), and too low in 16. On the same structures the error was 0.30 eV (55%) in rev-vdW-DF2, 0.28 eV (51%) in RPBE. RPBE has no dispersion term, so can put a state that dispersion binds, as it does a large adsorbed molecule, far too high. The methods' agreement is therefore also counted without it. A value “on a cluster” is a hybrid's on the slab, corrected to the named method on a cluster that is cut from it, and so isn't independent of that hybrid's."}], "members": [{"member": "hydroxylated α-Al₂O₃(0001), with 15.3 bridging OH per nm²", "r²SCAN+rVV10": 0.58, "HSE06-D3(BJ)": 0.66, "rev-vdW-DF2": 0.51, "RPBE": -0.26, "ωB97M-V": 0.69}, {"member": "α-cristobalite SiO₂(101) with 4.9 single silanols per nm²", "note": "Its own record lists a doubt.", "r²SCAN+rVV10": 1.01, "HSE06-D3(BJ)": 1.09, "rev-vdW-DF2": 0.96, "RPBE": 0.54, "ωB97M-V": 1.03}], "agreement": {"margin": 0.03, "all methods but RPBE": {"on_each_member's_sign": {"agree": 2, "disagree": 0}, "on_each_pair's_order": {"agree": 1, "disagree": 0}}, "all methods": {"on_each_member's_sign": {"agree": 1, "disagree": 1}, "on_each_pair's_order": {"agree": 1, "disagree": 0}}, "HSE06-D3(BJ) against r²SCAN+rVV10": {"on_each_member's_sign": {"agree": 2, "disagree": 0}, "on_each_pair's_order": {"agree": 1, "disagree": 0}, "mean_difference": 0.08, "mean_absolute_difference_as_percent_of_the_mean_size": 10.1, "mean_absolute_difference_in_changes_between_members_as_percent_of_their_mean_size": 0.0}, "rev-vdW-DF2 against r²SCAN+rVV10": {"on_each_member's_sign": {"agree": 2, "disagree": 0}, "on_each_pair's_order": {"agree": 1, "disagree": 0}, "mean_difference": -0.06, "mean_absolute_difference_as_percent_of_the_mean_size": 7.5, "mean_absolute_difference_in_changes_between_members_as_percent_of_their_mean_size": 4.7}, "ωB97M-V against r²SCAN+rVV10": {"on_each_member's_sign": {"agree": 2, "disagree": 0}, "on_each_pair's_order": {"agree": 1, "disagree": 0}, "mean_difference": 0.065, "mean_absolute_difference_as_percent_of_the_mean_size": 8.2, "mean_absolute_difference_in_changes_between_members_as_percent_of_their_mean_size": 20.9}, "RPBE against r²SCAN+rVV10": {"on_each_member's_sign": {"agree": 1, "disagree": 1}, "on_each_pair's_order": {"agree": 1, "disagree": 0}, "mean_difference": -0.655, "mean_absolute_difference_as_percent_of_the_mean_size": 82.4, "mean_absolute_difference_in_changes_between_members_as_percent_of_their_mean_size": 86.0}}}]}